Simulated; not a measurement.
{"formula": "BaCo(AsO4)2", "space_group": "R-3", "property": "altermagnetism and spin splitting", "method": {"name": "r²SCAN+U (U = 2.3 eV on Co)", "program": "dft", "known_error": "Its classing of a given order agreed with a second analysis for all 137 antiferromagnets in our tests, so it is as sure as the calculated order and structure."}, "notes": ["These values belong to the calculated collinear order, which may well not be the real one, and another order would have others.", "The remaining notes are on the crystal's structure and ground state.", "In our tests on oxides, the gap in r²SCAN with a U missed measured ones by 0.5 eV on average, and was about as often too wide as too narrow.", "r²SCAN+U can choose the wrong magnetic order, or give one to a crystal that really has none."], "values": {"is_altermagnet": false, "largest_spin_moment_within_a_sphere_μB": 0.96}, "structure": {"cell": {"a": 4.839, "c": 23.159}, "sites": [["Ba", "3a", 0, 0, 0], ["Co", "3b", 0, 0, 0.5], ["As", "6c", 0, 0, 0.2324], ["O", "6c", 0, 0, 0.3046], ["O", "18f", 0.0044, 0.3143, 0.4529]], "relaxed_in": "r²SCAN+U (U = 2.3 eV on Co)", "starting_structure": "a calculated one from the Alexandria database"}, "ground_state": {"method": "r²SCAN+U", "program": "dft", "energy_above_hull_meV_per_atom": 89, "magnetic_order": "antiferromagnetic"}, "notes_on_the_results": {"notes": ["In the calculated order, spins are opposed in 2/3 of the Co–Co pairs at 4.84 Å. The real crystal's pattern can be another.", "It isn't an altermagnet, since a translation takes one spin's atoms to the other's, which makes the two spins' bands the same at every k-point. None of the orders that were searched is one."]}}